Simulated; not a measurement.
{"formula": "ScAu", "space_group": "Cmcm", "property": "relaxed structure and formation energy", "method": {"name": "r²SCAN", "program": "our DFT code", "known_error": "On alloys and other crystals with few anions or none in our tests, it missed measured formation enthalpies by 0.05 eV per atom and volumes by 1.5% on average. Its competing phases and elements may have used any of our builds. Put on one zero, their energies agreed within 0.13 meV per atom in nine of ten, but about one magnetic run in fifty ended in another state."}, "notes": ["A learned potential took the relaxation's first steps, and DFT finished it. No distortion of lower symmetry was looked for, except any that an order of spins or orbitals brings, so the crystal may be unstable against one.", "The values with spin–orbit coupling rest on a further run, with no atom moved. All the others leave it out. In our tests on six compounds, our DFT code and VASP differed by 0.01 eV per atom on average in the coupling's effect on the formation energy.", "The hull is built from a list of measured and predicted phases of these elements, in the same method. Most of those were relaxed by a learned potential and then loosely by DFT, which in a few left the potential's cell as it was.", "In our tests the cohesive energies of 22 transition metals missed by 0.4 eV per atom on average, and a compound carries its elements' errors in proportion.", "The states at the Fermi level are averaged over about 0.1 eV.", "The formation energy is relative to hcp Sc (ferromagnetic in r²SCAN, unlike the real metal; the moments lower that metal by about 40 meV per Sc atom) and fcc Au."], "values": {"formation_energy_eV_per_atom": -0.86, "energy_above_hull_meV_per_atom": 0, "cohesive_energy_eV_per_atom": 4.59, "band_gap_eV": 0.0, "states_at_fermi_level_per_eV_per_atom": 0.82, "unenhanced_sommerfeld_coefficient_mJ_per_K2_per_mol_of_atoms": 1.93, "density_g_per_cm3": 10.06, "volume_Å3_per_atom": 19.96, "magnetic_order": "none", "formation_energy_with_spin_orbit_eV_per_atom": -0.908, "band_gap_with_spin_orbit_eV": 0.0, "states_at_fermi_level_with_spin_orbit_per_eV_per_atom": 0.76, "dimensions_of_bonding": 3, "is_polar": false, "nearest_neighbours_Å": {"Sc–Au": 2.82}, "neighbours": {"Sc": "7 Au (1 at 2.82, 4 at 2.87 and 2 at 2.96 Å) and 6 Sc (2 at 3.39 and 4 at 3.61 Å)", "Au": "7 Sc (1 at 2.82, 4 at 2.87 and 2 at 2.96 Å) and 4 Au (2 at 2.91 and 2 at 3.39 Å)"}, "lowest_mixture_of_other_formulas": [{"formula": "Sc2Au3", "space_group": "I4/mmm", "share_of_atoms": 0.625, "formation_energy_eV_per_atom": -0.858, "structure_is_from": "Alexandria"}, {"formula": "Sc2Au", "space_group": "Pnma", "share_of_atoms": 0.375, "formation_energy_eV_per_atom": -0.715, "structure_is_from": "the Materials Project"}], "energy_above_that_mixture_meV_per_atom": -56}, "measured": ["Measured on ScAu (CsCl type, Pm-3m): band gap 0 eV (a metal, no gap).", "Measured on AuSc (Pm-3m): formation enthalpy -0.789 eV/atom.", "Measured on AuSc (Pm-3m): formation enthalpy -152 kJ/mol, or -0.789 eV/atom.", "Measured on AuSc (Pm-3m): formation enthalpy -152 kJ/mol.", "Measured on ScAu (Pm-3m): volume 19.14 Å³/atom (diffraction)."], "structure": {"cell": {"a": 3.39, "b": 10.491, "c": 4.489}, "sites": [["Sc", "4c", 0, 0.1422, 0.25], ["Au", "4c", 0, 0.4114, 0.25]], "relaxed_in": "r²SCAN", "before_relaxation": {"source": "a calculated one from the Alexandria database", "space_group": "Cmcm", "cell": {"a": 3.402, "b": 10.547, "c": 4.536}, "sites": [["Sc", "4c", 0, 0.1424, 0.25], ["Au", "4c", 0, 0.4111, 0.25]]}}, "notes_on_the_results": {"notes": ["Another structure of this formula, a measured one (COD 1510291) in space group Pm-3m, lies 5 meV per atom above the crystal, which counts as a tie, and its volume is about 3% smaller.", "The relaxed crystal is itself among the listed phases, one built by analogy with a form of YAu.", "No lower state came from starting with parallel or opposed spins."]}, "run_times": {"relaxation_and_ground_state": ["The learned potential PET-MAD, first guess at the structure, which DFT may not use (4 atoms): 11 s on 4 vCPUs (AMD EPYC).", "Our DFT code, r²SCAN single point, 15 runs: from 6 s (4 atoms, 384 k-points, light settings) to 37 s (8 atoms, 192 k-points, spin-polarised, light settings) on 4 vCPUs (Intel Xeon), summing to 5.4 min.", "Our DFT code, r²SCAN relaxation (4 atoms, 480 k-points, 5 steps): 12 s on 4 vCPUs (Intel Xeon).", "Our DFT code, r²SCAN relaxation (4 atoms, 2,700 k-points, 5 steps): 25 s on 16 vCPUs (Intel Xeon).", "Our DFT code, r²SCAN single point with band energies (4 atoms, 576 k-points, bands at 446 k-points): 17 s on 4 vCPUs (Intel Xeon).", "Our DFT code, r²SCAN single point with density of states (4 atoms, 1,944 k-points): 31 s on 4 vCPUs (Intel Xeon).", "Our DFT code, r²SCAN+SOC single point with density of states (4 atoms, 1,944 k-points): 33 s on 16 vCPUs (Intel Xeon).", "Together these used 42 vCPU-minutes."]}}